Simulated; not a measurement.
{"series": "A molecule breaks one of a surface atom's bonds (the etchant: HF; the surface: Si₀.₅Ge₀.₅(100)-(2×1), with one H on each dimer atom; the site: 3; the bond: to *SiH (a dimer bond); the atom's end groups: F; the atom's bonds to the solid: 3)", "what_changes": "the proton's relay", "about": "These values are gathered from the members' own records, and the series may have further members that aren't given here. A pair of members is compared in the methods that have both. The methods disagree on it if two put it in opposite orders, each by more than any stated margin, and it's otherwise too close to tell if one is within that margin. Signs are counted likewise. A percentage is null where the mean size is within the margin. Agreement between methods doesn't show that they're right.", "quantities": [{"quantity": "the barrier from the lowest earlier minimum on the surface to the saddle, in eV", "methods_and_checks": ["Plane-wave PAW DFT on slabs in the DFT code, with no zero-point terms. A learned potential proposed the structures, r²SCAN+rVV10 converged them, and any other method is a single point on those. Where 17 saddles from the same search were set against experiments, mostly for small molecules on silicon and metals, r²SCAN+rVV10's energy from the gas was off by 0.38 eV on average (70% of their mean size), and too low in 16. Against seven measured activation energies of eliminations from silanes, halodisilanes and germanes in the gas, r²SCAN+rVV10 with zero-point terms was off by 0.18 eV on average (8%), and missed our mark on the changes between like reactions (0.28 eV off, or about 100% of their mean size). On those molecules ωB97M-V (7%) and CCSD(T) (5%) met our marks. The highest step of one atom's removal didn't predict the measured activation energies of eight whole etches of Si and SiO₂, and missed our mark. Three of those, all by halogens or their atoms, had a stage for which no path to a stable product was found, and the other five were off by 0.8 eV on average (about 80%). RPBE has no dispersion term, so can put a state that dispersion binds, as it does a large adsorbed molecule, far too high. The methods' agreement is therefore also counted without it."], "members": [{"member": "H₂O", "note": "Its own record lists a doubt.", "r²SCAN+rVV10": 1.51, "HSE06-D3(BJ)": 1.59, "rev-vdW-DF2": 1.47, "RPBE": 1.81, "ωB97M-V": 1.7}, {"member": "none", "note": "Its own record lists a doubt.", "r²SCAN+rVV10": 1.64, "HSE06-D3(BJ)": 1.7, "rev-vdW-DF2": 1.53, "RPBE": 1.57, "ωB97M-V": 1.83}], "agreement": {"margin": 0.03, "all methods but RPBE": {"on_each_member's_sign": {"agree": 2, "disagree": 0}, "on_each_pair's_order": {"agree": 1, "disagree": 0}}, "all methods": {"on_each_member's_sign": {"agree": 2, "disagree": 0}, "on_each_pair's_order": {"agree": 0, "disagree": 1}}, "HSE06-D3(BJ) against r²SCAN+rVV10": {"on_each_member's_sign": {"agree": 2, "disagree": 0}, "on_each_pair's_order": {"agree": 1, "disagree": 0}, "mean_difference": 0.07, "mean_absolute_difference_as_percent_of_the_mean_size": 4.4, "mean_absolute_difference_in_changes_between_members_as_percent_of_their_mean_size": 15.4}, "rev-vdW-DF2 against r²SCAN+rVV10": {"on_each_member's_sign": {"agree": 2, "disagree": 0}, "on_each_pair's_order": {"agree": 1, "disagree": 0}, "mean_difference": -0.075, "mean_absolute_difference_as_percent_of_the_mean_size": 4.8, "mean_absolute_difference_in_changes_between_members_as_percent_of_their_mean_size": 53.8}, "ωB97M-V against r²SCAN+rVV10": {"on_each_member's_sign": {"agree": 2, "disagree": 0}, "on_each_pair's_order": {"agree": 1, "disagree": 0}, "mean_difference": 0.19, "mean_absolute_difference_as_percent_of_the_mean_size": 12.1, "mean_absolute_difference_in_changes_between_members_as_percent_of_their_mean_size": 0.0}, "RPBE against r²SCAN+rVV10": {"on_each_member's_sign": {"agree": 2, "disagree": 0}, "on_each_pair's_order": {"agree": 0, "disagree": 1}, "mean_difference": 0.115, "mean_absolute_difference_as_percent_of_the_mean_size": 11.7, "mean_absolute_difference_in_changes_between_members_as_percent_of_their_mean_size": 284.6}}}, {"quantity": "the largest rise on the whole way from the reactants to the products, any desorption included, in eV", "methods_and_checks": ["Plane-wave PAW DFT on slabs in the DFT code, with no zero-point terms. A learned potential proposed the structures, r²SCAN+rVV10 converged them, and any other method is a single point on those. Where 17 saddles from the same search were set against experiments, mostly for small molecules on silicon and metals, r²SCAN+rVV10's energy from the gas was off by 0.38 eV on average (70% of their mean size), and too low in 16. Against seven measured activation energies of eliminations from silanes, halodisilanes and germanes in the gas, r²SCAN+rVV10 with zero-point terms was off by 0.18 eV on average (8%), and missed our mark on the changes between like reactions (0.28 eV off, or about 100% of their mean size). On those molecules ωB97M-V (7%) and CCSD(T) (5%) met our marks. The highest step of one atom's removal didn't predict the measured activation energies of eight whole etches of Si and SiO₂, and missed our mark. Three of those, all by halogens or their atoms, had a stage for which no path to a stable product was found, and the other five were off by 0.8 eV on average (about 80%). RPBE has no dispersion term, so can put a state that dispersion binds, as it does a large adsorbed molecule, far too high. The methods' agreement is therefore also counted without it."], "members": [{"member": "H₂O", "note": "Its own record lists a doubt.", "r²SCAN+rVV10": 1.51, "HSE06-D3(BJ)": 1.59, "rev-vdW-DF2": 1.47, "RPBE": 1.81, "ωB97M-V": 1.7}, {"member": "none", "note": "Its own record lists a doubt.", "r²SCAN+rVV10": 1.64, "HSE06-D3(BJ)": 1.7, "rev-vdW-DF2": 1.53, "RPBE": 1.57, "ωB97M-V": 1.83}], "agreement": {"margin": 0.03, "all methods but RPBE": {"on_each_member's_sign": {"agree": 2, "disagree": 0}, "on_each_pair's_order": {"agree": 1, "disagree": 0}}, "all methods": {"on_each_member's_sign": {"agree": 2, "disagree": 0}, "on_each_pair's_order": {"agree": 0, "disagree": 1}}, "HSE06-D3(BJ) against r²SCAN+rVV10": {"on_each_member's_sign": {"agree": 2, "disagree": 0}, "on_each_pair's_order": {"agree": 1, "disagree": 0}, "mean_difference": 0.07, "mean_absolute_difference_as_percent_of_the_mean_size": 4.4, "mean_absolute_difference_in_changes_between_members_as_percent_of_their_mean_size": 15.4}, "rev-vdW-DF2 against r²SCAN+rVV10": {"on_each_member's_sign": {"agree": 2, "disagree": 0}, "on_each_pair's_order": {"agree": 1, "disagree": 0}, "mean_difference": -0.075, "mean_absolute_difference_as_percent_of_the_mean_size": 4.8, "mean_absolute_difference_in_changes_between_members_as_percent_of_their_mean_size": 53.8}, "ωB97M-V against r²SCAN+rVV10": {"on_each_member's_sign": {"agree": 2, "disagree": 0}, "on_each_pair's_order": {"agree": 1, "disagree": 0}, "mean_difference": 0.19, "mean_absolute_difference_as_percent_of_the_mean_size": 12.1, "mean_absolute_difference_in_changes_between_members_as_percent_of_their_mean_size": 0.0}, "RPBE against r²SCAN+rVV10": {"on_each_member's_sign": {"agree": 2, "disagree": 0}, "on_each_pair's_order": {"agree": 0, "disagree": 1}, "mean_difference": 0.115, "mean_absolute_difference_as_percent_of_the_mean_size": 11.7, "mean_absolute_difference_in_changes_between_members_as_percent_of_their_mean_size": 284.6}}}, {"quantity": "the saddle's energy from the gas, in eV", "methods_and_checks": ["Plane-wave PAW DFT on slabs in the DFT code, with no zero-point terms. A learned potential proposed the structures, r²SCAN+rVV10 converged them, and any other method is a single point on those. Where 17 saddles from the same search were set against experiments, mostly for small molecules on silicon and metals, r²SCAN+rVV10's energy from the gas was off by 0.38 eV on average (70% of their mean size), and too low in 16. Against seven measured activation energies of eliminations from silanes, halodisilanes and germanes in the gas, r²SCAN+rVV10 with zero-point terms was off by 0.18 eV on average (8%), and missed our mark on the changes between like reactions (0.28 eV off, or about 100% of their mean size). On those molecules ωB97M-V (7%) and CCSD(T) (5%) met our marks. The highest step of one atom's removal didn't predict the measured activation energies of eight whole etches of Si and SiO₂, and missed our mark. Three of those, all by halogens or their atoms, had a stage for which no path to a stable product was found, and the other five were off by 0.8 eV on average (about 80%). RPBE has no dispersion term, so can put a state that dispersion binds, as it does a large adsorbed molecule, far too high. The methods' agreement is therefore also counted without it."], "members": [{"member": "H₂O", "note": "Its own record lists a doubt.", "r²SCAN+rVV10": 0.52, "HSE06-D3(BJ)": 0.72, "rev-vdW-DF2": 0.57, "RPBE": 1.4, "ωB97M-V": 0.79}, {"member": "none", "note": "Its own record lists a doubt.", "r²SCAN+rVV10": 1.08, "HSE06-D3(BJ)": 1.22, "rev-vdW-DF2": 1.02, "RPBE": 1.37, "ωB97M-V": 1.28}], "agreement": {"margin": 0.03, "all methods but RPBE": {"on_each_member's_sign": {"agree": 2, "disagree": 0}, "on_each_pair's_order": {"agree": 1, "disagree": 0}}, "all methods": {"on_each_member's_sign": {"agree": 2, "disagree": 0}, "on_each_pair's_order": {"agree": 0, "disagree": 0, "too_close_to_tell": 1}}, "HSE06-D3(BJ) against r²SCAN+rVV10": {"on_each_member's_sign": {"agree": 2, "disagree": 0}, "on_each_pair's_order": {"agree": 1, "disagree": 0}, "mean_difference": 0.17, "mean_absolute_difference_as_percent_of_the_mean_size": 21.2, "mean_absolute_difference_in_changes_between_members_as_percent_of_their_mean_size": 10.7}, "rev-vdW-DF2 against r²SCAN+rVV10": {"on_each_member's_sign": {"agree": 2, "disagree": 0}, "on_each_pair's_order": {"agree": 1, "disagree": 0}, "mean_difference": -0.005, "mean_absolute_difference_as_percent_of_the_mean_size": 6.9, "mean_absolute_difference_in_changes_between_members_as_percent_of_their_mean_size": 19.6}, "ωB97M-V against r²SCAN+rVV10": {"on_each_member's_sign": {"agree": 2, "disagree": 0}, "on_each_pair's_order": {"agree": 1, "disagree": 0}, "mean_difference": 0.235, "mean_absolute_difference_as_percent_of_the_mean_size": 29.4, "mean_absolute_difference_in_changes_between_members_as_percent_of_their_mean_size": 12.5}, "RPBE against r²SCAN+rVV10": {"on_each_member's_sign": {"agree": 2, "disagree": 0}, "on_each_pair's_order": {"agree": 0, "disagree": 0, "too_close_to_tell": 1}, "mean_difference": 0.585, "mean_absolute_difference_as_percent_of_the_mean_size": 73.1, "mean_absolute_difference_in_changes_between_members_as_percent_of_their_mean_size": 105.4}}}, {"quantity": "the adsorption energy, in eV", "methods_and_checks": ["Plane-wave PAW DFT on slabs in the DFT code, with no zero-point terms. A learned potential proposed the structures, r²SCAN+rVV10 converged them, and any other method is a single point on those. Where 17 saddles from the same search were set against experiments, mostly for small molecules on silicon and metals, r²SCAN+rVV10's energy from the gas was off by 0.38 eV on average (70% of their mean size), and too low in 16. Against seven measured activation energies of eliminations from silanes, halodisilanes and germanes in the gas, r²SCAN+rVV10 with zero-point terms was off by 0.18 eV on average (8%), and missed our mark on the changes between like reactions (0.28 eV off, or about 100% of their mean size). On those molecules ωB97M-V (7%) and CCSD(T) (5%) met our marks. The highest step of one atom's removal didn't predict the measured activation energies of eight whole etches of Si and SiO₂, and missed our mark. Three of those, all by halogens or their atoms, had a stage for which no path to a stable product was found, and the other five were off by 0.8 eV on average (about 80%). RPBE has no dispersion term, so can put a state that dispersion binds, as it does a large adsorbed molecule, far too high. The methods' agreement is therefore also counted without it."], "members": [{"member": "H₂O", "note": "Its own record lists a doubt.", "r²SCAN+rVV10": -0.99, "HSE06-D3(BJ)": -0.87, "rev-vdW-DF2": -0.9, "RPBE": -0.41, "ωB97M-V": -0.92}, {"member": "none", "note": "Its own record lists a doubt.", "r²SCAN+rVV10": -0.56, "HSE06-D3(BJ)": -0.49, "rev-vdW-DF2": -0.51, "RPBE": -0.2, "ωB97M-V": -0.55}], "agreement": {"margin": 0.03, "all methods but RPBE": {"on_each_member's_sign": {"agree": 2, "disagree": 0}, "on_each_pair's_order": {"agree": 1, "disagree": 0}}, "all methods": {"on_each_member's_sign": {"agree": 2, "disagree": 0}, "on_each_pair's_order": {"agree": 1, "disagree": 0}}, "HSE06-D3(BJ) against r²SCAN+rVV10": {"on_each_member's_sign": {"agree": 2, "disagree": 0}, "on_each_pair's_order": {"agree": 1, "disagree": 0}, "mean_difference": 0.095, "mean_absolute_difference_as_percent_of_the_mean_size": 12.3, "mean_absolute_difference_in_changes_between_members_as_percent_of_their_mean_size": 11.6}, "rev-vdW-DF2 against r²SCAN+rVV10": {"on_each_member's_sign": {"agree": 2, "disagree": 0}, "on_each_pair's_order": {"agree": 1, "disagree": 0}, "mean_difference": 0.07, "mean_absolute_difference_as_percent_of_the_mean_size": 9.0, "mean_absolute_difference_in_changes_between_members_as_percent_of_their_mean_size": 9.3}, "ωB97M-V against r²SCAN+rVV10": {"on_each_member's_sign": {"agree": 2, "disagree": 0}, "on_each_pair's_order": {"agree": 1, "disagree": 0}, "mean_difference": 0.04, "mean_absolute_difference_as_percent_of_the_mean_size": 5.2, "mean_absolute_difference_in_changes_between_members_as_percent_of_their_mean_size": 14.0}, "RPBE against r²SCAN+rVV10": {"on_each_member's_sign": {"agree": 2, "disagree": 0}, "on_each_pair's_order": {"agree": 1, "disagree": 0}, "mean_difference": 0.47, "mean_absolute_difference_as_percent_of_the_mean_size": 60.6, "mean_absolute_difference_in_changes_between_members_as_percent_of_their_mean_size": 51.2}}}, {"quantity": "the reaction energy, in eV", "methods_and_checks": ["Plane-wave PAW DFT on slabs in the DFT code, with no zero-point terms. A learned potential proposed the structures, r²SCAN+rVV10 converged them, and any other method is a single point on those. Where 17 saddles from the same search were set against experiments, mostly for small molecules on silicon and metals, r²SCAN+rVV10's energy from the gas was off by 0.38 eV on average (70% of their mean size), and too low in 16. Against seven measured activation energies of eliminations from silanes, halodisilanes and germanes in the gas, r²SCAN+rVV10 with zero-point terms was off by 0.18 eV on average (8%), and missed our mark on the changes between like reactions (0.28 eV off, or about 100% of their mean size). On those molecules ωB97M-V (7%) and CCSD(T) (5%) met our marks. The highest step of one atom's removal didn't predict the measured activation energies of eight whole etches of Si and SiO₂, and missed our mark. Three of those, all by halogens or their atoms, had a stage for which no path to a stable product was found, and the other five were off by 0.8 eV on average (about 80%). RPBE has no dispersion term, so can put a state that dispersion binds, as it does a large adsorbed molecule, far too high. The methods' agreement is therefore also counted without it. A relay comes back unchanged, so it can't change this energy. Any differences here only show which forms of the surface and the product each case's search found."], "members": [{"member": "H₂O", "note": "Its own record lists a doubt.", "r²SCAN+rVV10": -0.77, "HSE06-D3(BJ)": -0.57, "rev-vdW-DF2": -0.64, "RPBE": -0.23, "ωB97M-V": -0.8}, {"member": "none", "note": "Its own record lists a doubt.", "r²SCAN+rVV10": -0.77, "HSE06-D3(BJ)": -0.57, "rev-vdW-DF2": -0.64, "RPBE": -0.23, "ωB97M-V": -0.8}], "agreement": {"margin": 0.03, "all methods but RPBE": {"on_each_member's_sign": {"agree": 2, "disagree": 0}, "on_each_pair's_order": {"agree": 0, "disagree": 0, "too_close_to_tell": 1}}, "all methods": {"on_each_member's_sign": {"agree": 2, "disagree": 0}, "on_each_pair's_order": {"agree": 0, "disagree": 0, "too_close_to_tell": 1}}, "HSE06-D3(BJ) against r²SCAN+rVV10": {"on_each_member's_sign": {"agree": 2, "disagree": 0}, "on_each_pair's_order": {"agree": 0, "disagree": 0, "too_close_to_tell": 1}, "mean_difference": 0.2, "mean_absolute_difference_as_percent_of_the_mean_size": 26.0, "mean_absolute_difference_in_changes_between_members_as_percent_of_their_mean_size": null}, "rev-vdW-DF2 against r²SCAN+rVV10": {"on_each_member's_sign": {"agree": 2, "disagree": 0}, "on_each_pair's_order": {"agree": 0, "disagree": 0, "too_close_to_tell": 1}, "mean_difference": 0.13, "mean_absolute_difference_as_percent_of_the_mean_size": 16.9, "mean_absolute_difference_in_changes_between_members_as_percent_of_their_mean_size": null}, "ωB97M-V against r²SCAN+rVV10": {"on_each_member's_sign": {"agree": 2, "disagree": 0}, "on_each_pair's_order": {"agree": 0, "disagree": 0, "too_close_to_tell": 1}, "mean_difference": -0.03, "mean_absolute_difference_as_percent_of_the_mean_size": 3.9, "mean_absolute_difference_in_changes_between_members_as_percent_of_their_mean_size": null}, "RPBE against r²SCAN+rVV10": {"on_each_member's_sign": {"agree": 2, "disagree": 0}, "on_each_pair's_order": {"agree": 0, "disagree": 0, "too_close_to_tell": 1}, "mean_difference": 0.54, "mean_absolute_difference_as_percent_of_the_mean_size": 70.1, "mean_absolute_difference_in_changes_between_members_as_percent_of_their_mean_size": null}}}]}